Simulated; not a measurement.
{"formula": "YOsH5", "space_group": "Cmcm", "property": "spin–orbit splittings at the band edges", "method": {"name": "r²SCAN with spin–orbit coupling", "program": "dft", "known_error": "In our tests on 11 semiconductors with no atom heavier than tellurium, r²SCAN's split-off energies were typically 5% under the measured ones (in Carrier and Wei, arXiv:cond-mat/0403409), while its gaps are usually too narrow, and its spin splittings have had only one test against measurement (Sakano et al., arXiv:1205.3005)."}, "notes": ["The bands, and so the gap, were made self-consistent with spin–orbit coupling, with no atom moved.", "The crystal has an inversion, which with time reversal keeps every level twofold, so no band's spins are split.", "Coordinates of k are in the reciprocal axes of the conventional cell.", "The remaining notes are on the crystal's structure and ground state.", "The gap in r²SCAN is typically 20 to 30% too narrow, by our tests.", "With spin–orbit coupling a gap in r²SCAN is usually too narrow, so it needn't be nearer the real one than the gap without."], "structure": {"cell": {"a": 4.774, "b": 8.319, "c": 6.135}, "sites": [["Y", "4c", 0, 0.3309, 0.25], ["Os", "4a", 0, 0, 0], ["H", "4c", 0, 0.8894, 0.25], ["H", "16h", 0.2373, 0.3737, 0.5662]], "relaxed_in": "r²SCAN", "starting_structure": "a guess, made by putting other elements into another crystal's structure, and relaxing or resizing it with learned potentials"}, "values": {"r²SCAN_gap_without_the_coupling_eV": 1.8, "r²SCAN_gap_with_the_coupling_eV": 1.66, "valence_top_at": "near k = (0.63, 0, 0)", "conduction_bottom_at": "near k = (0.19, 0.01, 0.31)", "valence_spin_splitting_meV": 0, "valence_spin_splitting_coefficient_α_eV_Å": 0, "conduction_spin_splitting_meV": 0, "conduction_spin_splitting_coefficient_α_eV_Å": 0}, "ground_state": {"method": "r²SCAN", "program": "dft", "energy_above_hull_meV_per_atom": 0, "magnetic_order": "none"}, "notes_on_the_results": {"notes": ["Without the coupling, neither edge is a threefold level that lies clear of the other bands, so no split-off energy is given."]}, "run_times": {"this_property": ["r²SCAN+SOC single point with band energies (14 atoms, 90 k-points, with a search for the band edges over many further k-points): 15 s on 16 vCPUs (Intel Xeon)."]}}